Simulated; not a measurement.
{"formula": "HfPdSn", "space_group": "F-43m", "property": "shifts of the vibrations at Γ with pressure", "method": {"name": "harmonic modes at Γ, from force constants by perturbation theory in r²SCAN, in cells with 2% less and more volume, with the shape and atoms relaxed", "program": "The DFT code, with our own scripts for the modes and their slopes", "known_error": "In our tests on 14 insulators without moments, half of 62 measured slopes, all under 10 cm⁻¹ per GPa, were met within 0.4, and nine in ten within 1.1."}, "notes": ["A Grüneisen parameter is −d ln ν/d ln V, and a slope is that times the frequency over the bulk modulus, both at zero pressure and 0 K.", "In our tests, two codes' Grüneisen parameters differed by up to 0.15 for lines above 170 cm⁻¹, and mostly by up to 0.4 for those from 90 to 150, and none under 90 was compared. For a line near 90 cm⁻¹ that pressure softens fast, they were −5.9 and −4.4.", "Polar modes are taken at their transverse frequencies.", "The values leave out spin–orbit coupling.", "The remaining notes are on the crystal's structure and ground state.", "In an intermetallic compound, boride, carbide or silicide of a transition metal, the gap in r²SCAN can be too wide as well as too narrow."], "values": {"highest_mode_slope_cm-1_per_GPa": 2.7, "highest_mode_gruneisen_parameter": 1.92, "least_gruneisen_parameter_of_modes_from_50_cm-1": 1.92, "modes": [{"frequency_cm-1": 151, "symmetry": "T2", "allowed_in": "Raman and infrared", "gruneisen_parameter": 2.0, "slope_cm-1_per_GPa": 2.2, "kinetic_energy_and_motion": "Hf 51%, Sn 43%"}, {"frequency_cm-1": 189, "symmetry": "T2", "allowed_in": "Raman and infrared", "gruneisen_parameter": 1.92, "slope_cm-1_per_GPa": 2.7, "kinetic_energy_and_motion": "Pd 68%, Sn 27%"}], "bulk_modulus_GPa": 135}, "structure": {"cell": {"a": 6.323}, "sites": [["Hf", "4a", 0, 0, 0], ["Pd", "4c", 0.25, 0.25, 0.25], ["Sn", "4b", 0.5, 0.5, 0.5]], "relaxed_in": "r²SCAN", "starting_structure": "a measured one from the Crystallography Open Database"}, "ground_state": {"method": "r²SCAN", "program": "dft", "energy_above_hull_meV_per_atom": 0, "magnetic_order": "none"}, "notes_on_the_results": {"notes": ["A separate calculation of its harmonic spectrum, by frozen waves, found no imaginary mode at its own wavevectors."]}, "run_times": {"this_property": ["r²SCAN relaxation in a fixed cell, 3 runs (3 atoms, 9×9×9 k-mesh, 1 step): 9 s each on 4 vCPUs (AMD EPYC), summing to 27 s.", "r²SCAN DFPT Γ-point phonons with their ground state, 3 runs (3 atoms, 6×6×6 k-mesh): 15 s each on 4 vCPUs (AMD EPYC), summing to 45 s.", "Together these used 4.8 vCPU-minutes."]}}